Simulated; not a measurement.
{"formula": "CrFeCoGe", "space_group": "Imm2", "property": "altermagnetism and spin splitting", "method": {"name": "r²SCAN", "program": "dft", "known_error": "Its classing of a given order agreed with a second analysis for all 137 antiferromagnets in our tests, so it is as sure as the calculated order and structure."}, "notes": ["The remaining notes are on the crystal's structure and ground state.", "r²SCAN puts the magnetic metals Cr, Fe and Co too low in energy beside many of their compounds, so one that has been made can seem unstable, most of all where that element is among its competing phases.", "r²SCAN can give a metal moments that are too large, or that the real one lacks, and can choose the wrong order."], "caution": "The crystal's structure or ground state is in some doubt; see the notes after the results.", "structure": {"cell": {"a": 3.927, "b": 3.932, "c": 6.11}, "sites": [["Cr", "2a", 0, 0, 0], ["Fe", "2b", 0, 0.5, 0.2629], ["Co", "2b", 0, 0.5, 0.7515], ["Ge", "2a", 0, 0, 0.5062]], "relaxed_in": "r²SCAN", "starting_structure": "a calculated one from the Materials Cloud three-dimensional crystals database, as copied in the data set Massive Atomic Diversity"}, "values": {"is_altermagnet": false, "largest_spin_moment_within_a_sphere_μB": 2.34}, "ground_state": {"method": "r²SCAN", "program": "dft", "energy_above_hull_meV_per_atom": 166, "magnetic_order": "antiferromagnetic"}, "notes_on_the_results": {"notes": ["In the calculated order, spins are opposed in all of the Cr–Fe pairs at 2.44 Å and in half of the Co–Cr pairs at 2.49 Å. The real crystal's pattern can be another.", "It isn't an altermagnet, since a translation takes one spin's atoms to the other's, which makes the two spins' bands the same at every k-point. None of the orders that were searched is one.", "The remaining notes are on the crystal's structure and ground state.", "The crystal's relaxation began in space group F-43m with 4 atoms in the primitive cell, and didn't keep that symmetry.", "Against the structure on which the magnetic orders were first compared, the lowest one's relaxation strains the crystal by up to 7.4% and shifts atoms by up to 0.04 Å."]}}